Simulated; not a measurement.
{"formula": "PbInI2Cl", "space_group": "Cmcm", "property": "Bader charges", "method": {"name": "r²SCAN+rVV10, with Bader's analysis of the density", "program": "our DFT code", "known_error": "In our tests on over 100 crystals, our DFT code's and VASP's mean charges of an element differed by 0.01 e in the median, and by about 0.3 e at most, in perchlorates, where our DFT code's match a calculation with all the electrons."}, "notes": ["A Bader charge is not an oxidation state: in a salt it's usually smaller, and in an alloy it also counts how the atoms share the space.", "Our own script averages the atoms' charges, and gives any maximum of the density on a bond between two like atoms of a non-metal or metalloid to those atoms.", "The values leave out spin–orbit coupling.", "The remaining notes are on the crystal's structure and ground state.", "Without spin–orbit coupling, the gap in r²SCAN+rVV10 of a halide of Tl or Pb is typically about 10% too narrow.", "With spin–orbit coupling a gap in r²SCAN+rVV10 is usually too narrow, so it needn't be nearer the real one than the gap without."], "values": {"mean_charges_e": {"Pb": 1.11, "In": 0.72, "I": -0.56, "Cl": -0.72}, "mean_basin_volumes_Å3": {"Pb": 26.1, "In": 30.4, "I": 46.7, "Cl": 33.9}}, "structure": {"cell": {"a": 4.586, "b": 14.895, "c": 10.758}, "sites": [["Pb", "4a", 0, 0, 0], ["In", "4c", 0, 0.2804, 0.25], ["I", "8f", 0, 0.3557, 0.5611], ["Cl", "4c", 0, 0.9242, 0.25]], "relaxed_in": "r²SCAN+rVV10", "starting_structure": "a calculated one from the Alexandria database"}, "ground_state": {"method": "r²SCAN+rVV10", "program": "our DFT code", "energy_above_hull_meV_per_atom": 35, "magnetic_order": "none"}, "run_times": {"this_property": ["Our DFT code, r²SCAN+rVV10 single point with Bader charges (10 atoms, 120 k-points): 38 s on 4 vCPUs (Intel Xeon)."]}}